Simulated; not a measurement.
{"formula": "AgHgCl", "space_group": "Pmn2_1", "property": "refractive index and optical absorption", "method": {"name": "r²SCAN+rVV10 by independent particles, moved to HSE06's gap, without excitons, local fields, phonons or spin–orbit coupling", "program": "dft", "known_error": "In our tests on 54 crystals with direct gaps over 1.2 eV, it missed the refractive index measured below the gap by 3% on average, while Abbe numbers were about a quarter too high, and absorption near the edge was often only half the measured."}, "notes": ["If p, d or f levels of Hg form a band edge, spin–orbit coupling mixes them, which can shrink the spread between polarisations.", "The onsets share the error of HSE06's gap. In our tests on 80 compounds of Cu or Ag, HSE06 missed the measured gap by 0.35 eV on average, and was usually too narrow.", "Coordinates of k are in the reciprocal axes of the conventional cell.", "The remaining notes are on the crystal's structure and ground state.", "r²SCAN+rVV10 puts Cu's and Ag's filled d levels too high, so such a compound's gap is typically 1 to 2 eV too narrow, and can close."], "caution": "Some of these results are doubtful; see the notes after them.", "structure": {"cell": {"a": 3.612, "b": 6.993, "c": 5.574}, "sites": [["Ag", "2a", 0, 0.2143, 0], ["Hg", "2a", 0, 0.5735, 0.2211], ["Cl", "2a", 0, 0.877, 0.8244]], "relaxed_in": "r²SCAN+rVV10", "starting_structure": "a calculated one from the Alexandria database"}, "values": {"refractive_index_at_long_wavelengths": 3.78, "electronic_permittivity": 14.7, "refractive_index_at_589_nm": 1.86, "refractive_index_at_589_nm_by_polarisation": {"along a": 1.04, "along b": 2.86, "along c": 1.68}, "birefringence_at_long_wavelengths": 1.55, "birefringence_at_589_nm": 1.816, "abbe_number": null, "onset_of_direct_absorption_at_1_per_μm_eV": 0.73, "onset_above_band_gap_eV": 0.42, "onset_of_direct_absorption_at_10_per_μm_eV": 1.18, "direct_absorption_at_589_nm_per_μm": 46, "efficiency_of_an_ideal_solar_cell_0.5_μm_thick_by_direct_absorption_percent": 4.6}, "ground_state": {"method": "r²SCAN+rVV10", "program": "dft", "energy_above_hull_meV_per_atom": 57, "magnetic_order": "none"}, "notes_on_the_results": {"notes": ["Every transition is moved up by 0.09 eV, which makes the least direct gap 0.71 eV, as in HSE06. The band gap in HSE06 is 0.31 eV, and without phonons nothing is absorbed between the two.", "The transition across r²SCAN+rVV10's least direct gap, at a point near k = (0.35, 0, 0), is allowed: its Kane energy 2|p|²/m is 2.46 eV, as a mean over polarisations (4.8 along a, 0.00 along b and 2.6 along c).", "Some polarisation reaches 1 per μm at 0.71 eV, and at 1.18 eV all of them do, a spread of 0.47 eV. By axis, it is first reached at 0.71 eV along a, 1.18 eV along b and 0.72 eV along c.", "Up to 8 eV, the mean ε₂, smoothed by 0.1 eV, has peaks of 28 at 1.4 eV and 7.0 at 3.9 eV.", "Light of 589 nm lies above the direct gap, so the index there is the real part of a complex one, which we haven't tested and which can change fast with the wavelength. The mean index doesn't rise from 656 nm to 486, where it is 2.87 and 1.79, so it has no Abbe number.", "The mean indices, the absorption, its onsets and the efficiency are from n and k averaged over the three principal polarisations, whose permittivities are the eigenvalues of the complex tensor. The electronic permittivity is the mean of those eigenvalues in the static limit, and so needn't be the mean index squared. At 589 nm the three polarisations have indices of 1.04, 1.68 and 2.86, and coefficients 4πk/λ of 59, 69 and 11 per μm. Where the polarisations differ much, a real film or powder can be far from their mean, depending on its grains' size and orientation. For the first polarisation, ε₁ is negative, and a flat face would reflect 64% of the light, so the coefficient says how fast light dies away inside the crystal, and not how much of a beam is absorbed. Strong transitions at lower photon energies push at least one polarisation's ε₁ near or below zero there. Local fields and those transitions' lifetimes would move and weaken that resonance, so the values at this wavelength are only rough.", "Sunlight (AM1.5G) offers 68.8 mA/cm² above the band gap of 0.31 eV, of which a film 500 nm thick on a mirror, with no reflection at its front, absorbs 58.6 by direct transitions. With only the radiative loss of a perfect absorber with that gap, a film's efficiency would be 4.6%.", "Where absorption is strong near so narrow a direct gap, a small error in that gap changes the index greatly, even at long wavelengths. So the index, the permittivity and any birefringence may be far off.", "Spin–orbit coupling, which is left out, narrows the least direct gap by 0.27 eV, and may move the onsets by as much. A solar cell's efficiency could be far from this one."]}, "run_times": {"this_property": ["HSE06 single point with band energies, 3 runs (6 atoms, 108 k-points): from 14 s (bands at 6 k-points) to 38 s (bands at 7 k-points) on 16 vCPUs, summing to 83 s.", "HSE06 single point (6 atoms, 108 k-points): 9 s on 16 vCPUs (AMD EPYC).", "r²SCAN+rVV10 single point with independent-particle optics (6 atoms, 240 k-points, 120-point k-mesh for the optics, 73 bands, k·p interpolation between the k-points): 47 s on 4 vCPUs (Intel Xeon).", "r²SCAN+rVV10 single point with independent-particle optics (6 atoms, 240 k-points, 1 k-point for the optics, 10 empty bands): 34 s on 4 vCPUs (Intel Xeon).", "Together these used 30 vCPU-minutes."]}}